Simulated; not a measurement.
{"material": "amorphous Hf₃₉Zr₂₇La₂₆Al₈ oxynitride with 42% N", "family": "amorphous high-κ oxides", "design": {"base": "Hf", "second": "Al", "second_percent": 8, "third": "La", "third_percent": 26, "fourth": "Zr", "fourth_percent": 27, "nitrogen": 42}, "nominal_atomic_percent": {"Al": 3.18, "Hf": 15.52, "La": 10.35, "N": 25.28, "O": 34.91, "Zr": 10.75}, "method": "One cell of this glass, which learned potentials quenched from the melt and DFT then relaxed. One cell's values scatter about the glass's. Springs kept the hot anions from pairing. So fast a quench leaves more disorder than a real glass has, and the composition may really crystallise or unmix. VASP then calculated the cells in r²SCAN+rVV10 at one k-point, without spin. A cell counts as relaxed if no force is over 0.15 eV/Å. A learned potential proposes how the ions follow a strain or a field, and directions in which it slides are pinned. That can leave one cell's modulus a fifth too high. The moduli are Voigt's averages, an upper bound. Neighbours are counted within 1.32 times the cation's usual distance to its three nearest anions, and their means are over the cations. The mean bond length averages each kind of bond's median. The formation energy is from the elements' crystals and molecules, whose runs had their own cutoff and k-meshes, with no correction. The electrons' responses are plain r²SCAN's. The spectrum is of independent electrons on a finer mesh, with the empty bands raised by HSE06's shift. Tauc's line is fitted where α is 30,000 to 200,000 per cm, and no gap is given where it ends well below the cells' lowest transitions. The index is at 633 nm, from ε∞ in a finite field, with that spectrum's dispersion.", "check_against_measurements": {"summary": "Against measurements on dense films and bulk glasses of oxides and oxynitrides, this method's mean error, and its root-mean-square error in a change, were: density 1% low and 5% (45 cases); Young's modulus 18% low and 21% (29 cases); index 1% high and 3% (34 cases); dielectric constant κ 3% low and 37% (76 cases); Tauc gap 13% low and 23% (31 cases, and 1 with no value). Over amorphous materials of all sorts, they were 1% high and 2% for 50 bond lengths, and 1% high and 13% for 53 coordination numbers. No formation energy or thermal conductivity was compared.", "properties": {"density": {"bar": "met", "least_change_taken_as_resolved": "12%"}, "Young's modulus": {"bar": "missed, with an error in a change of 21% (23% among films), against a bar of 11% and 64% for predicting no change", "least_change_taken_as_resolved": "26%"}, "refractive index": {"bar": "missed, with an error in a change of 4.1% among films, against a bar of 3.5% and 19% for predicting no change", "least_change_taken_as_resolved": "7%"}, "dielectric constant κ": {"bar": "missed, with an error in a change of 37% (45% among films), against a bar of 15% and 90% for predicting no change", "least_change_taken_as_resolved": "57%"}, "Tauc gap": {"bar": "missed, with an error in a change of 23%, against a bar of 9% and 39% for predicting no change", "least_change_taken_as_resolved": "26%"}, "mean bond length": {"bar": "missed, with an error in a change of 2.7% among films, against a bar of 2% and 22% for predicting no change", "least_change_taken_as_resolved": "4%"}, "mean coordination number": {"bar": "missed, with an error in a change of 13% (15% among films), against a bar of 10% and 69% for predicting no change", "least_change_taken_as_resolved": "17%"}}}, "atoms_in_the_cell": {"Al": 3, "Hf": 15, "La": 10, "N": 25, "O": 34, "Zr": 11}, "density_g_per_cm3": 7.099, "youngs_modulus_gpa": 121.687, "mean_coordination": 5.769, "mean_bond_length_angstrom": 2.216, "formation_energy_ev_per_atom": -2.782, "static_dielectric_constant": 23.5, "refractive_index": 2.371, "tauc_gap_ev": 2.976, "bulk_modulus_gpa": 110.504, "shear_modulus_gpa": 46.217, "electronic_dielectric_constant": 5.274, "hse06_gap_between_levels_at_gamma_ev": 2.938, "failures": [], "structure_from_the_learned_potential": {"cubic_cell_side_angstrom": 11.214, "positions_angstrom": {"Al": [[8.954, 5.565, 3.269], [1.737, 7.958, 4.567], [4.41, 5.302, 10.677]], "Hf": [[5.662, 2.092, 0.103], [6.667, 5.42, 5.501], [7.61, 5.878, 9.347], [7.745, 10.0, 9.088], [4.753, 10.368, 0.621], [6.902, 7.898, 0.457], [1.574, 1.764, 6.854], [10.472, 4.579, 9.005], [7.878, 2.705, 3.531], [9.193, 3.302, 0.585], [5.277, 3.883, 7.878], [6.04, 5.069, 1.831], [10.485, 10.94, 8.759], [5.919, 10.868, 3.245], [1.84, 7.502, 9.93]], "La": [[1.977, 2.806, 10.413], [1.553, 11.032, 1.626], [7.455, 0.19, 6.06], [8.647, 10.932, 1.218], [9.767, 7.302, 6.416], [2.02, 5.276, 7.241], [1.034, 3.341, 3.154], [10.767, 7.896, 2.194], [4.739, 8.469, 6.856], [10.654, 11.02, 4.692]], "N": [[3.966, 0.783, 10.895], [3.897, 10.795, 2.618], [9.524, 6.425, 8.896], [6.079, 6.046, 11.082], [6.763, 5.217, 7.599], [5.241, 6.901, 4.907], [7.423, 6.439, 2.52], [0.457, 2.652, 5.32], [1.95, 8.153, 2.753], [0.579, 0.033, 7.022], [9.363, 9.223, 7.946], [0.777, 9.196, 9.133], [5.765, 2.311, 9.302], [8.462, 4.197, 10.103], [9.397, 10.24, 10.389], [0.263, 8.708, 5.464], [3.109, 9.204, 11.126], [2.934, 8.999, 5.547], [4.346, 4.426, 6.131], [7.689, 9.879, 3.642], [5.521, 8.651, 1.95], [3.441, 1.22, 5.928], [8.457, 4.388, 4.645], [5.965, 2.146, 6.728], [8.591, 0.604, 8.229]], "O": [[2.899, 1.517, 8.567], [2.069, 6.214, 4.949], [10.911, 3.439, 10.739], [2.653, 7.502, 7.969], [7.712, 7.155, 5.422], [7.117, 3.37, 1.599], [0.993, 3.246, 8.19], [6.073, 10.451, 7.854], [6.298, 1.507, 4.045], [9.764, 4.595, 2.03], [7.4, 7.94, 9.574], [6.525, 9.847, 10.896], [5.875, 4.216, 3.869], [9.231, 1.894, 2.257], [5.327, 10.281, 5.142], [10.842, 5.164, 6.811], [8.863, 8.065, 0.653], [8.923, 1.718, 5.043], [1.496, 2.102, 1.427], [9.379, 3.223, 7.819], [3.381, 10.22, 7.977], [0.821, 0.587, 10.177], [6.229, 0.56, 1.428], [10.658, 10.272, 2.377], [1.037, 5.704, 9.323], [10.148, 6.614, 3.938], [1.451, 0.3, 3.877], [3.874, 4.694, 9.11], [4.243, 5.929, 2.328], [3.213, 3.539, 3.801], [7.959, 1.699, 10.935], [3.146, 6.437, 11.165], [4.611, 3.807, 0.476], [0.273, 7.54, 11.211]], "Zr": [[4.694, 2.619, 5.039], [7.869, 2.353, 8.98], [3.822, 5.503, 4.295], [9.947, 3.5, 5.944], [3.221, 10.767, 4.6], [9.963, 8.193, 9.947], [2.47, 10.744, 9.707], [6.724, 7.98, 3.735], [4.679, 0.836, 7.843], [3.5, 7.763, 1.584], [1.437, 9.289, 7.073]]}}, "structure_relaxed_by_dft": {"cubic_cell_side_angstrom": 11.224, "positions_angstrom": {"Al": [[8.963, 5.568, 3.276], [1.714, 7.937, 4.597], [4.431, 5.325, 10.688]], "Hf": [[5.674, 2.102, 0.111], [6.671, 5.414, 5.52], [7.636, 5.88, 9.36], [7.718, 9.998, 9.094], [4.757, 10.378, 0.589], [6.951, 7.884, 0.494], [1.565, 1.774, 6.858], [10.503, 4.568, 9.015], [7.889, 2.704, 3.511], [9.207, 3.274, 0.57], [5.285, 3.901, 7.885], [6.054, 5.052, 1.829], [10.456, 10.982, 8.749], [5.905, 10.846, 3.23], [1.843, 7.503, 9.954]], "La": [[2.007, 2.842, 10.411], [1.547, 11.114, 1.606], [7.433, 0.193, 6.037], [8.662, 10.928, 1.21], [9.765, 7.288, 6.44], [2.044, 5.281, 7.284], [1.025, 3.375, 3.164], [10.798, 7.908, 2.201], [4.69, 8.487, 6.847], [10.632, 11.005, 4.676]], "N": [[3.965, 0.795, 10.894], [3.87, 10.796, 2.606], [9.557, 6.414, 8.909], [6.102, 6.065, 11.089], [6.8, 5.208, 7.612], [5.274, 6.926, 4.933], [7.449, 6.452, 2.477], [0.441, 2.666, 5.332], [1.967, 8.029, 2.782], [0.575, 0.03, 7.031], [9.355, 9.246, 7.931], [0.749, 9.186, 9.138], [5.763, 2.311, 9.302], [8.466, 4.179, 10.091], [9.398, 10.255, 10.385], [0.243, 8.717, 5.468], [3.068, 9.237, 11.158], [2.898, 9.028, 5.532], [4.403, 4.459, 6.12], [7.689, 9.903, 3.72], [5.562, 8.715, 1.975], [3.421, 1.259, 5.939], [8.453, 4.388, 4.647], [5.957, 2.157, 6.715], [8.571, 0.582, 8.232]], "O": [[2.882, 1.5, 8.571], [2.097, 6.225, 5.034], [10.926, 3.443, 10.756], [2.676, 7.503, 8.004], [7.771, 7.108, 5.363], [7.096, 3.335, 1.576], [1.012, 3.247, 8.203], [6.061, 10.439, 7.865], [6.297, 1.516, 4.005], [9.71, 4.546, 2.039], [7.538, 7.945, 9.658], [6.513, 9.815, 10.884], [5.898, 4.241, 3.857], [9.234, 1.862, 2.232], [5.264, 10.386, 5.151], [10.855, 5.158, 6.846], [8.903, 8.144, 0.714], [8.911, 1.721, 5.034], [1.519, 2.158, 1.415], [9.449, 3.152, 7.843], [3.37, 10.237, 7.982], [0.805, 0.587, 10.186], [6.222, 0.54, 1.421], [10.674, 10.282, 2.377], [1.065, 5.682, 9.363], [10.224, 6.562, 3.907], [1.426, 0.325, 3.88], [3.886, 4.69, 9.13], [4.283, 5.955, 2.329], [3.209, 3.594, 3.808], [7.96, 1.685, 10.923], [3.17, 6.456, 11.183], [4.623, 3.825, 0.471], [0.264, 7.526, 11.218]], "Zr": [[4.705, 2.626, 5.031], [7.869, 2.347, 8.986], [3.827, 5.543, 4.29], [9.941, 3.509, 5.962], [3.2, 10.804, 4.59], [9.966, 8.211, 9.967], [2.448, 10.762, 9.709], [6.749, 7.975, 3.74], [4.678, 0.839, 7.845], [3.517, 7.782, 1.593], [1.408, 9.312, 7.082]]}}, "run_times": ["melt and quench on the learned potential PET-MAD-S 1.6 (with VASP's single points, to correct its pressure), 6 runs (98 to 103 atoms): 4,350 to 6,603 s each on 4 vCPUs (Intel Xeon).", "r²SCAN+rVV10 relaxation in VASP, 6 runs (98 to 103 atoms): 474 to 2,722 s each on 16 vCPUs (AMD EPYC, Intel Xeon).", "r²SCAN response to a field in VASP, 4 runs (98 to 103 atoms): 1,907 to 5,907 s each on 16 vCPUs (AMD EPYC, Intel Xeon).", "r²SCAN+rVV10 force constants in VASP, 4 runs (98 to 103 atoms): 946 to 1,262 s each on 16 vCPUs (AMD EPYC).", "r²SCAN+rVV10 elastic constants in VASP, 6 runs (98 to 103 atoms): 1,234 to 2,024 s each on 16 vCPUs (AMD EPYC, Intel Xeon).", "HSE06 levels in VASP, 4 runs (98 to 103 atoms): 309 to 565 s each on 16 vCPUs (AMD EPYC, Intel Xeon).", "r²SCAN optical spectrum in VASP, 4 runs (98 to 103 atoms): 850 to 1,733 s each on 16 vCPUs (AMD EPYC)."]}